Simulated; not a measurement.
{"title": "Diffusion of Ta through Ni₂Al₃, by Al vacancies", "series": ["Guests in Ni₂Al₃, on the Al site", "Ta in intermetallic compounds, on a host atom's site"], "method": "Plane-wave PAW DFT in our DFT code, in a neutral periodic cell of the ideal crystal, of fixed size, at 0 K, with no zero-point energy or spin–orbit coupling. The learned potential PET-MAD-S 1.6 proposed starting structures, and gives none of the values. r²SCAN relaxed them with quicker settings: a 2×2×2 k-mesh, a smearing of 0.2 eV, coarser grids, larger cores for a host's late metals, and plane waves that fade out around 390 eV. r²SCAN's energies are single points at those structures, on a 6×6×6 mesh (interpolated from a coarser one) with that cutoff at 510 eV and a search for lower electronic and magnetic states, and are extrapolated from a smearing of 0.1 eV to none. PBEsol, RPBE and optB86b-vdW gave single points on the coarse mesh, with spin only where r²SCAN has moments and with those structures stretched to each one's own lattice, and take r²SCAN's correction for the mesh. Tantalum has 13 valence electrons.", "search": "The potential found 21 forms and tried 72 paths between them. r²SCAN then made 19 relaxations, screened the saddles that could matter by single points, and made 10 climbing-image elastic bands, from bent starts. No saddle's vibrations were calculated. The search allows one vacancy, within 5.2 Å of the guest, and at most one host atom on a wrong site, so it leaves out clusters of vacancies. This is diffusion through the perfect lattice, while in a real film grain boundaries are often much faster.", "definitions": "The migration barrier is the highest saddle of the lowest path found on which the guest can travel without end, over the defect's lowest form. The pair has to travel as a whole, so the vacancy must also get round the guest, or leave it and come back. A binding energy is positive where the two attract. The activation energies are the highest saddle over the lone guest on its site, with and without the cost of making the vacancy, and hold at low temperature while few guests are paired. But where a vacancy costs less than the binding energy, most guests on these sites are paired in equilibrium, so the one with equilibrium vacancies counts from the pair, and equals the migration barrier. Clusters aren't allowed for. A guest that prefers another sort of site has to pay that difference too. A removed host atom goes to a reservoir at either of two limits. Each is where the host meets that pure element (face-centred cubic Ni; face-centred cubic Al) or, if that comes first, where the other element's vacancies cost nothing. Each method has its own limits, which are named as in r²SCAN. These are outer bounds, which ignore antisites, the host's other compounds and any that the guest would form. A relaxation volume is by how much the defect would swell the crystal at a fixed shape (which the bulk modulus also assumes), and directions are on the conventional cell's three axes.", "known_errors": "Against measurements, the main method's activation energies with equilibrium vacancies, taken at a pure element's chemical potential or midway between the two and not at these records' narrower limits, were 51% off on average (2.25 eV, and at worst 101% too high, for Mo in MoSi₂) for 10 cases in TiC, ZrC, NbC, NiAl, MoSi₂, TiSi₂, CoSi₂ and TiN, and 9 were too high. That misses our mark for the values. The other functionals erred alike. The cell's size and the search's limits explain a part. The rest, which wasn't tested, is probably that real samples are off stoichiometry, and diffuse by clusters of defects or along boundaries. So diffusion in a real film may be many decades faster. The barrier wasn't checked apart from the other terms. In tests, a final mesh 1.6 times as dense moved 9 barriers by 0.01 eV on average (0.4% of their size, and 0.03 eV at most), and 21 vacancies' formation energies by 0.03 eV on average (1.4% of their size, and 0.13 eV at most). Cells of twice the size moved 14 barriers by 0.09 eV on average (3.0% of their size, and 0.39 eV at most), and 12 vacancies' formation energies by 0.07 eV on average (2.3% of their size, and 0.29 eV at most). VASP in our DFT code's place moved 7 barriers by 0.01 eV on average (0.3% of their size, and 0.02 eV at most), and 4 vacancies' formation energies by 0.01 eV on average (0.3% of their size, and 0.02 eV at most). The search can miss a lower path or form. Of 53 routes that a test searched again, twice as hard and with other potentials, 4 ended with a saddle or a resting form over 0.1 eV lower, and 2 with one that much higher, by up to 23% of the barrier. Binding energies are less sure in proportion. The denser mesh moved 7 of them by 0.03 eV on average (9% of their size, and 0.06 eV at most), and the larger cells moved 10 by 0.04 eV (10%, and 0.14 eV at most).", "host": {"name": "Ni₂Al₃", "structure": "Ni₂Al₃ type", "space_group": "P-3m1 (164)", "r²SCAN lattice constants, Å": [4.005, 4.005, 4.869], "r²SCAN bulk modulus, GPa": 145, "supercell": "90 sites, at least 11.96 Å from their images", "formation energy, eV per atom": {"r²SCAN": -0.64, "PBEsol": -0.62, "RPBE": -0.6, "optB86b-vdW": -0.62}, "r²SCAN mean Bader charges, e": {"Ni": -2.75, "Al": 1.83}, "r²SCAN chemical potentials, in eV from the pure elements'": {"Ni-rich": {"Ni": 0.0, "Al": -1.06}, "Al-rich": {"Ni": -1.6, "Al": 0.0}}}, "values": {"migration barrier, eV": {"r²SCAN": 0.96, "PBEsol": 0.87, "RPBE": 0.84, "optB86b-vdW": 0.86}, "vacancy's formation energy, eV": {"against pure Al": {"r²SCAN": 3.22, "PBEsol": 3.15, "RPBE": 2.77, "optB86b-vdW": 2.96}, "Ni-rich": {"r²SCAN": 2.15, "PBEsol": 2.12, "RPBE": 1.78, "optB86b-vdW": 1.93}, "Al-rich": {"r²SCAN": 3.22, "PBEsol": 3.15, "RPBE": 2.77, "optB86b-vdW": 2.96}}, "activation energy with equilibrium vacancies, eV": {"Ni-rich": {"r²SCAN": 2.79, "PBEsol": 2.66, "RPBE": 2.44, "optB86b-vdW": 2.52}, "Al-rich": {"r²SCAN": 3.86, "PBEsol": 3.69, "RPBE": 3.43, "optB86b-vdW": 3.55}}, "binding energy of the lowest pair, eV": {"r²SCAN": 0.31, "PBEsol": 0.33, "RPBE": 0.18, "optB86b-vdW": 0.27}, "activation energy at a fixed concentration of vacancies, eV": {"r²SCAN": 0.64, "PBEsol": 0.54, "RPBE": 0.66, "optB86b-vdW": 0.59}, "the path's highest hop that moves the guest": {"in which": "the guest moves 1.65 Å", "its top over the lowest pair, eV": {"r²SCAN": 0.96, "PBEsol": 0.87, "RPBE": 0.84, "optB86b-vdW": 0.86}}, "directions": "That barrier is for travel within the (0 0 1) plane or any equivalent. A vacancy that goes further than 5.2 Å from the guest wasn't tried, and might open more directions at that barrier.", "migration barrier in all three dimensions (an upper bound), eV": {"r²SCAN": 1.16, "PBEsol": 1.04, "RPBE": 0.97, "optB86b-vdW": 1.0}, "agreement": "r²SCAN, PBEsol, RPBE and optB86b-vdW put the migration barrier from 0.84 to 0.96 eV, a spread of 12% of r²SCAN's value."}, "rates": {"about": "Each is log₁₀ of a rate in s⁻¹, as ν exp(−E/kT) with that functional's energy. ν is 3.1 THz, the frequency in a sine-shaped well of the limiting hop's r²SCAN height, length and mass. That leaves out the entropy and the number of equivalent hops, which can add two or more decades, and an error of 0.1 eV is 0.75 decades at 400 °C.", "one pair's passages over the highest saddle": {"100 °C": {"r²SCAN": -0.4, "PBEsol": 0.8, "RPBE": 1.1, "optB86b-vdW": 0.9}, "400 °C": {"r²SCAN": 5.3, "PBEsol": 6.0, "RPBE": 6.2, "optB86b-vdW": 6.0}, "800 °C": {"r²SCAN": 8.0, "PBEsol": 8.4, "RPBE": 8.5, "optB86b-vdW": 8.4}}}, "the lowest form, in r²SCAN": {"form": "The guest is on a site of Al, 0.25 Å from its centre. Empty site: Al (2.5 Å from the guest).", "guest's nearest atoms' distances, Å": {"Ni": [2.42, 2.43, 2.55, 2.58, 2.58], "Al": [2.84, 2.84, 2.91, 2.91, 3.08]}, "guest's Bader charge, e": 1.18, "guest's Bader volume, Å³": 16.7, "guest's moment, μB": 0.0, "relaxation volume, Å³": -0.4, "atoms around the guest (x y z from it, Å)": "Ni -1.81 1.05 -1.22; Ni 0.27 -0.15 2.41; Ni 0.20 -0.12 -2.54; Ni 2.12 1.03 -1.04; Ni 0.17 -2.35 -1.04; Al 0.23 -2.47 1.39; Al 2.25 1.04 1.39; Al -1.83 -1.28 -1.86; Al 0.19 2.23 -1.86; Al 2.19 -1.27 -1.75"}, "the highest saddle, in r²SCAN": {"on a hop in which": "the guest moves 1.65 Å", "guest's nearest atoms' distances, Å": {"Ni": [2.37, 2.39, 2.64, 3.01], "Al": [2.71, 2.79, 2.92, 3.02]}, "guest's Bader charge, e": 0.97, "guest's Bader volume, Å³": 18.4, "guest's moment, μB": 0.0, "relaxation volume, Å³": -2.5, "atoms around the guest (x y z from it, Å)": "Ni -1.73 0.12 -1.61; Ni 0.43 -1.10 2.08; Ni 2.24 0.10 -1.39; Al 2.50 0.02 1.04; Al 0.34 1.27 -2.46; Al -1.71 2.31 -0.46; Ni 0.33 -1.05 -2.81; Al 0.36 1.22 2.74; Al 2.32 2.37 -0.46; Al 0.36 -3.25 0.93; Al -1.63 -2.21 -2.06; Ni -1.61 2.35 1.96"}, "path": {"about": "Energies here are r²SCAN's with the quicker settings, over form A, which is the lowest with the final ones. These hops can be repeated without end, and each round advances the guest by 2.0 Å along [1 0 0] on average.", "forms": {"A": {"energy, eV": 0.0, "form": "The guest is on a site of Al, 0.25 Å from its centre. Empty site: Al (2.5 Å from the guest)."}, "B": {"energy, eV": 0.77, "form": "The guest lies off the sites, 1.83 Å from the nearest. Empty sites: Al (1.8 Å from the guest), Al (1.8 Å from the guest)."}, "C": {"energy, eV": 0.27, "form": "The guest is on a site of Al, 0.03 Å from its centre. Empty site: Al (4.0 Å from the guest)."}, "D": {"energy, eV": 0.34, "form": "The guest is on a site of Al, 0.01 Å from its centre. Empty site: Al (4.8 Å from the guest)."}}, "hops": [{"from": "A", "to": "B", "in which": "the guest moves 1.65 Å", "top, eV": 0.95}, {"from": "B", "to": "A", "in which": "the guest moves 1.65 Å", "top, eV": 0.95}, {"from": "A", "to": "C", "in which": "an atom of Al moves 2.35 Å", "top, eV": 0.81}, {"from": "C", "to": "D", "in which": "an atom of Al moves 2.32 Å", "top, eV": 0.9}, {"from": "D", "to": "C", "in which": "an atom of Al moves 2.32 Å", "top, eV": 0.9}, {"from": "C", "to": "A", "in which": "an atom of Al moves 2.35 Å", "top, eV": 0.81}]}, "run_times": ["r²SCAN relaxation of the perfect supercell, in our DFT code (90 atoms): 26 s on 16 vCPUs (AMD EPYC).", "r²SCAN single points at the full cutoff, on the fine mesh with a search for lower electronic states, and on the coarse mesh, in our DFT code, 9 runs (89 to 90 atoms): 25 to 31 s each on one H100.", "single points in PBEsol, RPBE, optB86b-vdW, in our DFT code, 4 runs (89 to 90 atoms): 9 to 33 s each on one H100.", "relaxations of a reference crystal or molecule in each functional, in our DFT code, 8 runs (1 to 5 atoms): 5 to 34 s each on 8 vCPUs (AMD EPYC, Intel Xeon).", "a search for forms and paths with the learned potential PET-MAD-S 1.6, which only proposes structures (89 atoms): 726 s on 8 vCPUs (AMD EPYC).", "a stretch of the search for the lowest path, which is many r²SCAN relaxations and elastic bands, in our DFT code (89 atoms): 98 s on one H100.", "a search for single sites' forms with the learned potential PET-MAD-S 1.6, which only proposes structures, 2 runs (89 to 90 atoms): 91 to 449 s each on 4 vCPUs (AMD EPYC, Intel Xeon).", "r²SCAN relaxations of one site, in our DFT code, 2 runs (89 to 90 atoms): 185 to 208 s each on 8 vCPUs (AMD EPYC, Intel Xeon 6975P-C)."]}